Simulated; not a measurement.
{"formula": "InAsF6", "space_group": "R-3", "property": "spin–orbit splittings at the band edges", "method": {"name": "r²SCAN with spin–orbit coupling", "program": "dft", "known_error": "In our tests on 11 semiconductors with no atom heavier than tellurium, r²SCAN's split-off energies were typically 5% under the measured ones (in Carrier and Wei, arXiv:cond-mat/0403409), while its gaps are usually too narrow, and its spin splittings have had only one test against measurement (Sakano et al., arXiv:1205.3005)."}, "notes": ["The bands, and so the gap, were made self-consistent with spin–orbit coupling, with no atom moved.", "The crystal has an inversion, which with time reversal keeps every level twofold, so no band's spins are split.", "Coordinates of k are in the reciprocal axes of the conventional cell.", "The remaining notes are on the crystal's structure and ground state.", "The gap of a halide in r²SCAN is typically 25 to 35% too narrow, by our tests."], "values": {"r²SCAN_gap_without_the_coupling_eV": 4.02, "r²SCAN_gap_with_the_coupling_eV": 4.01, "valence_top_at": "near k = (0.02, 0.63, 0.58)", "conduction_bottom_at": "zone-boundary point k = (0.5, 0, 0.5)", "valence_spin_splitting_meV": 0, "valence_spin_splitting_coefficient_α_eV_Å": 0, "conduction_spin_splitting_meV": 0, "conduction_spin_splitting_coefficient_α_eV_Å": 0}, "structure": {"cell": {"a": 7.447, "c": 7.561}, "sites": [["In", "3a", 0, 0, 0], ["As", "3b", 0, 0, 0.5], ["F", "18f", 0.0593, 0.2128, 0.6344]], "relaxed_in": "r²SCAN", "starting_structure": "a calculated one from the Materials Project"}, "ground_state": {"method": "r²SCAN", "program": "dft", "energy_above_hull_meV_per_atom": 279, "magnetic_order": "none"}, "notes_on_the_results": {"notes": ["Without the coupling, neither edge is a threefold level that lies clear of the other bands, so no split-off energy is given."]}, "run_times": {"this_property": ["r²SCAN+SOC single point with band energies (8 atoms, 81 k-points, with a search for the band edges over many further k-points): 8 s on 16 vCPUs (AMD EPYC)."]}}